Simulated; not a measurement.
{"formula": "Li2Co(SO4)2", "space_group": "P2_1/c", "property": "electronic permittivity and Born charges", "method": {"name": "HSE06 perturbation theory, with the ions held, on the structure from r²SCAN+U (U = 2.3 eV on Co), in its magnetic order", "program": "dft", "known_error": "In our tests of HSE06 on 15 magnetic insulators, beside four in which it gave no value or didn't finish, the electronic permittivity was typically 6% from the measured one, and no crystal's mean error was much over 10%, except in two compounds of Eu, whose values were 20 and 51% too high."}, "notes": ["The indices and the reflectance, at normal incidence, hold well below the gap and above the vibrations, and the polarisability is by Clausius and Mossotti's relation. A single permittivity is a mean over directions, and the single index and the reflectance follow from the mean electronic permittivity. The principal indices are listed lowest first, and the birefringence is their spread.", "Tensors have x along a and y in the plane of a and b, and a Born tensor is that of the atom at its site's listed position, with a row for each direction of the field. An element's sites are numbered in the structure's order.", "The structure's stability wasn't tested in HSE06.", "The remaining notes are on the crystal's structure and ground state.", "In our tests on oxides, the gap in r²SCAN with a U missed measured ones by 0.5 eV on average, and was about as often too wide as too narrow.", "r²SCAN+U can choose the wrong magnetic order, or give one to a crystal that really has none."], "structure": {"cell": {"a": 4.969, "b": 8.075, "c": 8.767, "beta": 121.43}, "sites": [["Li", "4e", 0.0057, 0.1342, 0.6008], ["Co", "2a", 0, 0, 0], ["S", "4e", 0.3377, 0.6966, 0.3022], ["O", "4e", 0.184, 0.5809, 0.1523], ["O", "4e", 0.2035, 0.6339, 0.7463], ["O", "4e", 0.2866, 0.6486, 0.4484], ["O", "4e", 0.318, 0.1997, 0.1267]], "relaxed_in": "r²SCAN+U (U = 2.3 eV on Co)", "starting_structure": "a calculated one from the Materials Project"}, "values": {"electronic_permittivity": 2.49, "refractive_index": 1.58, "principal_refractive_indices": [1.57, 1.576, 1.583], "birefringence": 0.013, "reflectance_below_the_gap": 0.05, "electronic_polarisability_Å3_per_formula_unit": 11.9, "electronic_permittivity_tensor": [[2.51, 0, 0], [0, 2.49, 0], [0, 0, 2.47]], "born_charges_e": [{"site": "Li", "mean": 1.12, "tensor": [[1.12, 0, -0.05], [-0.11, 1.15, -0.04], [-0.04, -0.02, 1.09]]}, {"site": "Co", "mean": 2.44, "tensor": [[2.45, 0.15, 0.21], [-0.06, 2.52, -0.4], [-0.14, 0.22, 2.35]]}, {"site": "S", "mean": 3.72, "tensor": [[3.91, 0.1, -0.23], [-0.26, 3.56, -0.26], [0.24, -0.4, 3.69]]}, {"site": "O1", "mean": -1.42, "tensor": [[-0.95, -0.09, -0.01], [-0.08, -1.54, -0.49], [-0.07, -0.48, -1.78]]}, {"site": "O2", "mean": -1.53, "tensor": [[-1.12, -0.23, 0.01], [-0.4, -2.09, -0.65], [-0.12, -0.76, -1.39]]}, {"site": "O3", "mean": -1.53, "tensor": [[-1.84, -0.38, 0.78], [-0.34, -1.19, 0.38], [0.69, 0.41, -1.57]]}, {"site": "O4", "mean": -1.57, "tensor": [[-2.34, -0.13, -0.6], [-0.21, -1.15, -0.19], [-0.64, -0.23, -1.21]]}]}, "ground_state": {"method": "r²SCAN+U", "program": "dft", "energy_above_hull_meV_per_atom": 0, "magnetic_order": "antiferromagnetic"}, "run_times": {"this_property": ["HSE06 single point (26 atoms, 8 k-points, spin-polarised): 3.4 min on 16 vCPUs (AMD EPYC).", "HSE06 DFPT permittivity and Born charges with their ground state (26 atoms, 8 k-points, further k-points of its own for the field's response, spin-polarised): 6.5 min on 16 vCPUs (AMD EPYC).", "Together these used 2.7 vCPU-hours."]}}